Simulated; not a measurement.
{"formula": "PdCu2Au9", "space_group": "P4/mmm", "property": "Bader charges", "method": {"name": "r²SCAN, with Bader's analysis of the density", "program": "our DFT code", "known_error": "In our tests on over 100 crystals, our DFT code's and VASP's mean charges of an element differed by 0.01 e in the median, and by about 0.3 e at most, in perchlorates, where our DFT code's match a calculation with all the electrons."}, "notes": ["Sites are numbered by element in the order of the structure's list, and are given only where an element's atoms differ by 0.05 e or more.", "A Bader charge is not an oxidation state: in a salt it's usually smaller, and in an alloy it also counts how the atoms share the space.", "Our own script averages the atoms' charges, and gives any maximum of the density on a bond between two like atoms of a non-metal or metalloid to those atoms.", "Electrons between the atoms, as in an electride, count as an atom's unless the density has a maximum there.", "The values leave out spin–orbit coupling."], "structure": {"cell": {"a": 4.041, "c": 12.03}, "sites": [["Pd", "1a", 0, 0, 0], ["Cu", "2g", 0, 0, 0.3332], ["Au", "1c", 0.5, 0.5, 0], ["Au", "2e", 0, 0.5, 0.5], ["Au", "2h", 0.5, 0.5, 0.3354], ["Au", "4i", 0, 0.5, 0.171]], "relaxed_in": "r²SCAN", "starting_structure": "a calculated one from the Alexandria database"}, "values": {"mean_charges_e": {"Pd": 0.07, "Cu": 0.43, "Au": -0.1}, "charges_of_unlike_sites_e": {"Au1": -0.05, "Au2": -0.14, "Au3": -0.13, "Au4": -0.09}, "mean_basin_volumes_Å3": {"Pd": 15.3, "Cu": 11.5, "Au": 17.6}}, "ground_state": {"method": "r²SCAN", "program": "our DFT code", "energy_above_hull_meV_per_atom": 12, "magnetic_order": "none"}, "run_times": {"this_property": ["Our DFT code, r²SCAN single point with Bader charges (12 atoms, 432 k-points): 25 s on 4 vCPUs (AMD EPYC)."]}}